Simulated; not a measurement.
{"formula": "BaAl2O4", "space_group": "P6_3", "property": "point defect", "of": {"defect": "interstitial O"}, "method": {"name": "r²SCAN supercell at one k-point, searched from several starting structures in PBEsol, corrected for its size, and set against HSE06's band edges", "program": "VASP 6.6.1, with our DFT code for the band edges and the permittivity, and pydefect 0.10.1 for the correction", "known_error": "This sort of defect wasn't checked systematically, but donors' levels deeper than 0.1 eV were 0.4 eV from measured ones on average, and anion vacancies' 0.6 eV; formation energies were 0.5 eV off for Schottky and Frenkel pairs, nearly all in halides, and a like calculation of neutral oxygen vacancies was 0.8 eV off."}, "notes": ["Charges from +2 to −2 were calculated, in a supercell of 112 atoms whose images lie 10.5 Å apart. There, at one mean-value k-point, away from Γ, VASP relaxed 18 defect structures with PBEsol, and then, with r²SCAN, the best at each charge that the defect held. A relaxation stops, often at its first step in the second functional, once it is predicted to gain under 4 meV more in the first or 8 meV in the second, and that gain is counted. One that runs out of steps may have up to 50 meV left. The size correction (after Kumagai and Oba) uses a static permittivity of 10.6 to 10.8 by axis.", "Each charge's spin was chosen in PBEsol, at a k-point that splits degenerate levels, so a higher one may be the true one. Only its likeliest places were calculated, so a lower one may have been missed. Only the nearest neighbours are listed, so longer bonds may be left out.", "The remaining notes are on the crystal's structure and ground state.", "The gap in r²SCAN is typically 20 to 30% too narrow, by our tests."], "caution": "Some of these results are doubtful; see the notes after them.", "structure": {"cell": {"a": 10.458, "c": 8.789}, "sites": [["Ba", "2a", 0, 0, 0], ["Ba", "6c", 0.0077, 0.5009, 0.0121], ["Al", "2b", "1/3", "2/3", 0.2018], ["Al", "2b", "1/3", "2/3", 0.8009], ["Al", "6c", 0.1539, 0.3281, 0.7048], ["Al", "6c", 0.1552, 0.3311, 0.3181], ["O", "2b", "1/3", "2/3", 1.0013], ["O", "6c", -0.0031, 0.8197, 0.7342], ["O", "6c", -0.0004, 0.3136, 0.8006], ["O", "6c", 0.1112, 0.3212, 0.5114], ["O", "6c", 0.1818, 0.6846, 0.7439], ["O", "6c", 0.1792, 0.5009, 0.2565]], "relaxed_in": "r²SCAN", "starting_structure": "a measured one from the Crystallography Open Database"}, "values": {"stable_charges": null, "transition_levels": null, "formation_energy_with_fermi_level_at_valence_band_top_eV": null, "formation_energy_with_fermi_level_in_mid_gap_eV": null}, "ground_state": {"method": "r²SCAN", "program": "our DFT code", "energy_above_hull_meV_per_atom": 0, "magnetic_order": "none"}, "notes_on_the_results": {"notes": ["The band edges are HSE06's, by our DFT code, 5.8 eV apart. Aligned by the mean electrostatic potential, HSE06's valence-band top lies 0.81 eV below r²SCAN's, and its conduction-band bottom 0.26 eV above r²SCAN's, whose gap is 4.74 eV with the supercell's settings. Unless it is said below, a deep level stays put while those edges move, so its depth changes by that edge's shift.", "The defect's levels aren't settled, since at a charge of +2 a run didn't finish or didn't settle.", "The study goes on without counting those runs of the defect, so none of the numbers below is settled. That leaves no calculated state at a charge of +2, though one there may be stable. It may lie far lower, so any formation energy below may be far too high, and any charge beyond those that were calculated is a guess. As the Fermi level rises through the gap, the defect's charge goes from +1 to 0, then −2. (+1/0) lies 0.83 eV above the valence-band top and 4.98 eV below the conduction-band bottom. (0/−2) lies 2.21 eV above the valence-band top and 3.59 eV below the conduction-band bottom. It takes more than one electron at once (negative U), and there the charge −1 lies 0.22 eV higher.", "At a charge of −2, it has 2 Al at 1.75 to 1.77 Å, and 2 Al atoms have moved 0.8 to 0.9 Å towards it. At a charge of 0, it has 1 O at 1.54 Å and 1 Al at 1.86 Å. At a charge of +1, with one unpaired electron and 53% of the atoms' spin on one O, it has 1 O at 1.40 Å.", "Formation energy, not settled: 0.94 eV with the Fermi level in mid-gap (1.50 eV at the valence-band top and −4.86 eV at the conduction-band bottom), under the conditions of growth that favour the defect most, with a chemical potential, counted from the element at 0 K, of −1.10 eV for O, in equilibrium with O₂ gas at 1000 K and 1 bar. Under the conditions that favour it least, it costs 4.50 eV more. Where the energy is below zero, the defect would form until it had moved the Fermi level.", "At a charge of 0 the defect can capture an electron from the conduction-band bottom, which frees 3.37 eV. Its luminescence isn't settled, since its levels aren't, so these numbers are only for information. The atoms then move, by 6.0 amu^½ Å in mass-weighted distance, and give 3.59 eV to phonons, which is more than that, so it gives off no light. Of that relaxation, 0.24 eV is the correction for the cell's size, mostly for the ions' polarisation beyond it. The motion and its forces are only those within the cell. By the forces that set off that motion, the phonons' mean energy is 48 meV, and so the Huang–Rhys factor is 75. The two states' parabolas cross 0.00 eV up, which is the classical barrier to capture without light. Any error in HSE06's gap passes into these energies. This capture is at the level (0/−1), 2.43 eV above the valence-band top and 3.37 eV below the conduction-band bottom. That isn't among the levels above, since the state at a charge of −1 misses being stable by 0.22 eV where it comes nearest. In that state, with one unpaired electron and 75% of the atoms' spin on one O, it has 1 Al at 1.90 Å, 1 O at 2.26 Å and 2 Ba at 2.79 Å."]}, "run_times": {"this_property": ["Our DFT code, r²SCAN single point (56 atoms, 3×3×3 k-mesh): 14 s on 16 vCPUs (AMD EPYC).", "Our DFT code, HSE06 single point with band energies (56 atoms, 12 k-points, bands at 1 k-point): 3.6 min on 32 vCPUs (AMD EPYC).", "Our DFT code, r²SCAN single point with band energies (56 atoms, 36 k-points, bands at 4 k-points): 24 s on 16 vCPUs (AMD EPYC).", "Our DFT code, r²SCAN DFPT Γ-point phonons, permittivity and Born charges with their ground state (56 atoms, 3×3×3 k-mesh, further k-points of its own for the field's response): 6.1 min on 16 vCPUs (AMD EPYC).", "pydefect, finite-size charge corrections, 17 runs: 2 to 5 s each on 4 vCPUs, summing to 52 s.", "Its runs, timed or not, include those on the perfect crystal, and any on an element, but not those behind its hull of competing phases."]}}